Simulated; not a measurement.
{"formula": "Tl2PbPo2", "space_group": "R-3m", "property": "refractive index and optical absorption", "method": {"name": "r²SCAN+rVV10 by independent particles, moved to HSE06's gap, without excitons, local fields, phonons or spin–orbit coupling", "program": "dft", "known_error": "In our test on PbTe, whose gap spin–orbit coupling nearly closes, this method falsely made it a solar cell of 28% efficiency."}, "notes": ["If p, d or f levels of Tl, Pb and Po form a band edge, spin–orbit coupling mixes them, which can brighten a weak or forbidden transition, though not one that parity forbids.", "The onsets share the error of HSE06's gap. In our tests on 56 compounds of Tl, Pb or Bi, HSE06 without spin–orbit coupling missed the measured gap by 0.5 eV on average, and was usually too wide.", "Coordinates of k are in the reciprocal axes of the conventional cell.", "The remaining notes are on the crystal's structure and ground state.", "Nearly all the compounds of Po from which the hull is built are copies of like elements' compounds, so a missing competing phase is likelier than usual.", "Without spin–orbit coupling, the gap in r²SCAN+rVV10 of a compound of Pb, Bi or Po can be far wider than the real one, as it is in PbTe and Bi₂Te₃.", "With spin–orbit coupling a gap in r²SCAN+rVV10 is usually too narrow, so it needn't be nearer the real one than the gap without."], "caution": "Some of these results are doubtful; see the notes after them.", "structure": {"cell": {"a": 4.791, "c": 27.035}, "sites": [["Tl", "6c", 0, 0, 0.2013], ["Pb", "3a", 0, 0, 0], ["Po", "6c", 0, 0, 0.4013]], "relaxed_in": "r²SCAN+rVV10", "starting_structure": "a guess, made by putting other elements into another crystal's structure, with its cell estimated from like compounds, by learned potentials and a fit to DFT's volumes"}, "values": {"refractive_index_at_long_wavelengths": 5.07, "electronic_permittivity": 25.7, "refractive_index_at_589_nm": 5.73, "refractive_index_at_589_nm_by_polarisation": {"across c": 5.76, "along c": 5.69}, "birefringence_at_long_wavelengths": 0.311, "birefringence_at_589_nm": 0.12, "abbe_number": null, "onset_of_direct_absorption_at_1_per_μm_eV": 1.14, "onset_above_band_gap_eV": 0.51, "onset_of_direct_absorption_at_10_per_μm_eV": 1.38, "direct_absorption_at_589_nm_per_μm": 140, "efficiency_of_an_ideal_solar_cell_0.5_μm_thick_by_direct_absorption_percent": 14.1}, "ground_state": {"method": "r²SCAN+rVV10", "program": "dft", "energy_above_hull_meV_per_atom": 35, "magnetic_order": "none"}, "notes_on_the_results": {"notes": ["Spin–orbit coupling takes much of HSE06's gap, so this spectrum, which lacks it, may be far from the real one.", "Every transition is moved up by 0.09 eV, which makes the least direct gap 0.92 eV, as in HSE06. The band gap in HSE06 is 0.63 eV, and without phonons nothing is absorbed between the two.", "The transition across r²SCAN+rVV10's least direct gap, at the zone-boundary point k = (0, 0, 1.5), is weak: its Kane energy 2|p|²/m is 0.46 eV, as a mean over polarisations (0.00 across c and 1.4 along c). The first transition at that point whose mean Kane energy is 1 eV or more lies 0.60 eV higher.", "The polarisations' onsets lie close together: their spread, from where one reaches 1 per μm to where all do, is 0.03 eV.", "Up to 8 eV, the mean ε₂, smoothed by 0.1 eV, has peaks of 75 at 2.0 eV and 4.9 at 6.7 eV.", "Light of 589 nm lies above the direct gap, so the index there is the real part of a complex one, which we haven't tested and which can change fast with the wavelength. The mean index doesn't rise from 656 nm to 486, where it is 7.95 and 2.69, so it has no Abbe number.", "Sunlight (AM1.5G) offers 61.3 mA/cm² above the band gap of 0.63 eV, of which a film 500 nm thick on a mirror, with no reflection at its front, absorbs 43.7 by direct transitions. With only the radiative loss of a perfect absorber with that gap, a film's efficiency would be 14.1%.", "Spin–orbit coupling, which is left out, leaves little or no band gap, and may move the onsets too. A solar cell's efficiency could be far from this one.", "The remaining notes are on the crystal's structure and ground state.", "The crystal's relaxation began in space group C2/m with 5 atoms in the primitive cell, and ended within 0.03 Å of the higher symmetry of space group R-3m.", "Spin–orbit coupling takes the ground state's density of states at the Fermi level from 0.00 to 0.03 per eV per atom."]}, "run_times": {"this_property": ["HSE06 single point with band energies (5 atoms, 100 k-points, bands at 8 k-points): 37 s on 16 vCPUs (Intel Xeon).", "r²SCAN+rVV10 single point with independent-particle optics, 2 runs (5 atoms, 192 k-points): 12 s (1 k-point for the optics, 10 empty bands) and 2.7 min (32 empty bands, k·p interpolation between the k-points) on 4 vCPUs (AMD EPYC).", "Together these used 22 vCPU-minutes."]}}